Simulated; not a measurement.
{"material": "Hf0.5Zr0.5O2, as a (011) film at 0% biaxial strain", "wanted": "its permittivity, stiffness and piezoelectric constants", "series": ["Hf0.5Zr0.5O2, in a cell of 32 formula units, as a film at 0% strain: the film's plane changes", "Fluorite oxides, in a cell of 32 formula units, as a (011) film at 0% strain: the host changes", "Hf0.5Zr0.5O2, in a cell of 32 formula units, as a (011) film: the strain changes"], "method": "Plane-wave PAW DFT in our DFT code, at 0 K, in a neutral periodic cell of 32 formula units, Hf16Zr16O64, with a smooth cutoff centred at 570 eV (510 in HSE06). Structures were searched with the learned potential PET-MAD, and relaxed on the forces of r²SCAN+rVV10. The cations are in one fixed quasi-random arrangement. The film is a bulk cell with no surfaces, whose plane is held at this strain from the same composition's stress-free polar phase (positive is tensile). It can stretch and shear out of that plane. The other phases are clamped to that plane, each in the lowest of the orientations that fit it best. One that wasn't found may last in an orientation that fits less well. Values in r²SCAN, PBEsol and LDA are each relaxed again in that functional, on its own lattice. Gaps are between the last filled and the first empty level on four k-points that include Γ, after a search for lower electronic states, and HSE06's are on the r²SCAN+rVV10 structures. Optical permittivities and Born charges are by perturbation theory, on k-points that our DFT code refines. The ions' harmonic response, the stiffness and the Berry phases are by finite differences on the k-point (¼, ¼, ¼).", "definitions": "Permittivities are relative and at fixed strain, stiffnesses are at fixed field, and piezoelectric constants are the proper ones. All are those of one domain, with no part from moving walls, hopping defects or a change of phase. Axes 1, 2 and 3 are x, y and z, which lie along or near each cell's a, b and c. In the polar phase a is the long axis, and c points along the polarisation as counted from the fluorite structure. The tetragonal phase has a cell like the fluorite's, and its fourfold axis is that of its largest shift, which is usually a. d33f is along the normal of the film, with the plane across it clamped. A mean is a third of the trace. Stiffnesses are the slopes of the stress in the strained state, and C13 is that of σ3. The effective polar frequency is that at which one vibration with all the Born charges' strength would give the ions' part of the permittivity. The shifts are means along axis 3, for a field or a strain along it, and linearity is tested only there. Coordinations are Hoppe's effective ones.", "known_errors": ["Mean errors of r²SCAN+rVV10 against measurements at room temperature, with marks that were set beforehand: monoclinic and polar fluorites' static permittivity, 17% on 4 values (mark 25%); bulk yttria-stabilised zirconia's static permittivity, 21% on 4 values (mark 20%) and 44% on 1 change with doping, which misses; doped tetragonal and cubic films' static permittivity, 41% on 6 values (mark 25%), which misses; yttria-stabilised zirconia's optical permittivity, 9% on 1 value (mark 10%).", "For HfO2 and its alloys alone, the sizes were off by these amounts: static permittivity −31 to +145% (8 values).", "For ZrO2 and its alloys alone, the sizes were off by these amounts: static permittivity −11 to +27% (6 values); optical permittivity +9% (1 value).", "Laboratories differ by up to about half on these permittivities. Stiffnesses, piezoelectric constants, strained films and uncompensated vacancies weren't checked against measurements.", "Against denser k-meshes, in one or two doped cells, the semilocal permittivities, stiffnesses and e33 moved by 0.2% at most, and the shears' e by under 2%, but the one k-point splits tetragonal HfO2's two equal principal values by up to 6%.", "In 16 polar cells VASP, along our DFT code's patterns of shifts, differed on average by 2.9% in the ions' part of ε33, 3.7% in e33 and 0.6% in C33.", "In 3 doped hafnias, the standard deviation between two or three quasi-random arrangements was 0 to 2% in the monoclinic phase's mean static permittivity, 1 to 5% in the polar one's, 18 to 39% in the tetragonal one's and 7 to 43% in e33.", "In 5 doped zirconias, the standard deviation between two or three quasi-random arrangements was 0 to 1% in the monoclinic phase's mean static permittivity, 1 to 10% in the polar one's, 2 to 7% in the tetragonal one's and 3 to 32% in e33."], "doubts": ["Some of these results are doubtful; see the notes after them."], "phases": {"polar orthorhombic (Pca2₁)": {"mean_static_permittivity": {"r²SCAN+rVV10": 22.9, "r²SCAN": 23.6, "PBEsol": 24.2, "LDA": 22.8}, "static_permittivity_normal_to_the_film": {"r²SCAN+rVV10": 24.3, "r²SCAN": 25.2, "PBEsol": 25.7, "LDA": 24.1}, "static_permittivity_11_22_33": {"r²SCAN+rVV10": [20.1, 24.8, 23.8], "r²SCAN": [20.5, 25.8, 24.6], "PBEsol": [21.3, 26.8, 24.6], "LDA": [20.1, 25.1, 23.0]}, "mean_optical_permittivity": {"r²SCAN+rVV10": 4.9, "r²SCAN": 4.88, "PBEsol": 5.33, "LDA": 5.33}, "e33_C_per_m2": {"r²SCAN+rVV10": -1.51, "r²SCAN": -1.37, "PBEsol": -1.43, "LDA": -1.61}, "e31_C_per_m2": {"r²SCAN+rVV10": -1.61, "r²SCAN": -1.87, "PBEsol": -1.54, "LDA": -1.24}, "e32_C_per_m2": {"r²SCAN+rVV10": -1.65, "r²SCAN": -1.66, "PBEsol": -1.58, "LDA": -1.52}, "e15_C_per_m2": {"r²SCAN+rVV10": -0.24, "r²SCAN": -0.3, "PBEsol": -0.24, "LDA": -0.17}, "e24_C_per_m2": {"r²SCAN+rVV10": 0.68, "r²SCAN": 0.68, "PBEsol": 0.73, "LDA": 0.74}, "d33f_pm_per_V": {"r²SCAN+rVV10": -1.9, "r²SCAN": -1.78, "PBEsol": -1.71, "LDA": -1.74}, "C11_C22_C33_GPa": {"r²SCAN+rVV10": [396, 404, 391], "r²SCAN": [373, 403, 395], "PBEsol": [381, 388, 377], "LDA": [419, 407, 388]}, "C23_C13_C12_GPa": {"r²SCAN+rVV10": [131, 116, 154], "r²SCAN": [130, 107, 143], "PBEsol": [129, 116, 151], "LDA": [137, 133, 170]}, "C44_C55_C66_GPa": {"r²SCAN+rVV10": [93, 95, 135], "r²SCAN": [92, 89, 129], "PBEsol": [87, 89, 128], "LDA": [92, 98, 138]}, "gap_eV": {"r²SCAN+rVV10": 4.58, "r²SCAN": 4.58, "PBEsol": 4.03, "LDA": 4.05, "HSE06": 5.72}, "lattice_constants_A": {"r²SCAN+rVV10": [5.25, 5.041, 5.064], "r²SCAN": [5.267, 5.051, 5.078], "PBEsol": [5.242, 5.034, 5.056], "LDA": [5.198, 4.997, 5.014]}, "what_explains_them_in_r²SCAN+rVV10": {"volume_per_cation_site_A3": 33.51, "density_g_per_cm3": 8.269, "by_element": {"Hf": {"coordination": 6.8, "bond_A": 2.134, "bader_charge_e": 2.73, "mean_born_charge_e": 5.25, "shift_against_O_pm_per_MV_per_cm": 0.73, "shift_against_O_pm_per_percent_of_strain": -1.07}, "Zr": {"coordination": 6.8, "bond_A": 2.146, "bader_charge_e": 2.69, "mean_born_charge_e": 5.33, "shift_against_O_pm_per_MV_per_cm": 0.79, "shift_against_O_pm_per_percent_of_strain": -1.13}, "O": {"coordination": 3.4, "bond_A": 2.138, "bader_charge_e": -1.36, "mean_born_charge_e": -2.65}}, "mean_stress_in_the_plane_GPa": 0.1, "anions'_mean_polar_shift_A": 0.288, "effective_polar_frequency_per_cm": 310, "ions'_part_of_the_permittivity_33": {"linear": 19.0, "between fields of ±1 MV/cm": 19.0}, "with_the_ions_clamped": {"e33_C_per_m2": 0.64, "C33_GPa": 438}, "ions'_part_of_e33_C_per_m2": {"linear": -2.15, "between strains of ±0.5%": -2.15}}}, "tetragonal (P4₂/nmc)": {"orientation": "It has its fourfold axis in the film's plane.", "mean_static_permittivity": {"r²SCAN+rVV10": 68.9, "r²SCAN": 88.9, "PBEsol": 74.9, "LDA": 54.7}, "static_permittivity_normal_to_the_film": {"r²SCAN+rVV10": 101.3, "r²SCAN": 135.1, "PBEsol": 108.9, "LDA": 74.4}, "static_permittivity's_principal_values": {"r²SCAN+rVV10": [17.4, 88.0, 101.3], "r²SCAN": [17.3, 114.3, 135.1], "PBEsol": [18.5, 97.2, 108.9], "LDA": [18.6, 71.1, 74.4]}, "mean_optical_permittivity": {"r²SCAN+rVV10": 4.91, "r²SCAN": 4.89, "PBEsol": 5.35, "LDA": 5.37}, "gap_eV": {"r²SCAN+rVV10": 4.86, "r²SCAN": 4.86, "PBEsol": 4.27, "LDA": 4.25, "HSE06": 5.98}, "lattice_constants_A": {"r²SCAN+rVV10": [5.25, 5.056, 5.056], "r²SCAN": [5.267, 5.068, 5.069], "PBEsol": [5.242, 5.048, 5.048], "LDA": [5.198, 5.007, 5.007]}, "share_of_Hf_and_Zr_with_eight_bonds_of_those_that_vacancies_allow": {"r²SCAN+rVV10": 1.0, "r²SCAN": 1.0, "PBEsol": 1.0, "LDA": 1.0}, "what_explains_them_in_r²SCAN+rVV10": {"angles_deg": [89.9, 90.0, 90.0], "volume_per_cation_site_A3": 33.56, "density_g_per_cm3": 8.256, "by_element": {"Hf": {"coordination": 6.4, "bond_A": 2.135, "bader_charge_e": 2.74, "mean_born_charge_e": 5.3, "shift_against_O_pm_per_MV_per_cm": 3.79}, "Zr": {"coordination": 6.5, "bond_A": 2.148, "bader_charge_e": 2.7, "mean_born_charge_e": 5.38, "shift_against_O_pm_per_MV_per_cm": 3.46}, "O": {"coordination": 3.2, "bond_A": 2.141, "bader_charge_e": -1.36, "mean_born_charge_e": -2.67}}, "mean_stress_in_the_plane_GPa": 1.6, "anions'_mean_tetragonal_shift_along_a_b_c_A": [0.28, 0.0, 0.0], "effective_polar_frequency_per_cm": 165, "ions'_part_of_the_permittivity_33": {"linear": 89.6, "between fields of ±1 MV/cm": 87.5}}}, "monoclinic (P2₁/c)": {"orientation": "It has its long axis (when stress-free) at about 45° to the film's normal, its twofold axis in the film's plane and the normal within its acute angle.", "mean_static_permittivity": {"r²SCAN+rVV10": 23.8, "r²SCAN": 25.1, "PBEsol": 24.7, "LDA": 22.7}, "static_permittivity_normal_to_the_film": {"r²SCAN+rVV10": 19.8, "r²SCAN": 20.5, "PBEsol": 20.8, "LDA": 19.4}, "static_permittivity's_principal_values": {"r²SCAN+rVV10": [16.6, 25.3, 29.4], "r²SCAN": [17.1, 26.9, 31.3], "PBEsol": [17.6, 26.2, 30.4], "LDA": [16.6, 23.9, 27.6]}, "mean_optical_permittivity": {"r²SCAN+rVV10": 4.73, "r²SCAN": 4.71, "PBEsol": 5.14, "LDA": 5.15}, "gap_eV": {"r²SCAN+rVV10": 4.55, "r²SCAN": 4.58, "PBEsol": 4.0, "LDA": 3.99, "HSE06": 5.65}, "lattice_constants_A": {"r²SCAN+rVV10": [5.25, 5.098, 5.4], "r²SCAN": [5.267, 5.109, 5.418], "PBEsol": [5.242, 5.094, 5.394], "LDA": [5.198, 5.057, 5.343]}, "what_explains_them_in_r²SCAN+rVV10": {"angles_deg": [85.7, 89.9, 89.9], "volume_per_cation_site_A3": 36.03, "density_g_per_cm3": 7.689, "by_element": {"Hf": {"coordination": 6.3, "bond_A": 2.134, "bader_charge_e": 2.73, "mean_born_charge_e": 5.23, "shift_against_O_pm_per_MV_per_cm": 0.54}, "Zr": {"coordination": 6.3, "bond_A": 2.148, "bader_charge_e": 2.69, "mean_born_charge_e": 5.29, "shift_against_O_pm_per_MV_per_cm": 0.55}, "O": {"coordination": 3.2, "bond_A": 2.145, "bader_charge_e": -1.36, "mean_born_charge_e": -2.63}}, "mean_stress_in_the_plane_GPa": 10.7, "effective_polar_frequency_per_cm": 294, "ions'_part_of_the_permittivity_33": {"linear": 13.1, "between fields of ±1 MV/cm": 13.1}}}}, "r²SCAN+rVV10_structure_of_the_polar_phase": {"cell_A": [[10.501, 0.0, 0.0], [-0.002, 10.081, 0.002], [-0.002, 0.001, 10.128]], "fractional_positions": {"Hf": "0.9841 0.9911 0.9999; 0.9841 0.9906 0.5002; 0.0166 0.7594 0.2506; 0.9839 0.4910 0.4994; 0.0159 0.2589 0.7496; 0.7338 0.7581 0.5000; 0.7340 0.2589 0.5003; 0.5161 0.7583 0.7496; 0.5158 0.7584 0.2498; 0.4836 0.4912 0.9997; 0.4838 0.4914 0.4999; 0.5160 0.2595 0.7499; 0.2662 0.9905 0.2499; 0.2341 0.7593 0.0004; 0.2341 0.7588 0.4998; 0.2339 0.2583 0.9994", "Zr": "0.0157 0.7585 0.7497; 0.9854 0.4915 0.0005; 0.0161 0.2575 0.2499; 0.7658 0.9922 0.7498; 0.7661 0.9909 0.2510; 0.7341 0.7583 0.0004; 0.7654 0.4914 0.7497; 0.7656 0.4919 0.2508; 0.7348 0.2589 0.0003; 0.4841 0.9914 0.0001; 0.4846 0.9908 0.5006; 0.5151 0.2588 0.2503; 0.2655 0.9915 0.7505; 0.2660 0.4919 0.7499; 0.2657 0.4924 0.2498; 0.2339 0.2580 0.5002", "O": "0.8669 0.8565 0.8751; 0.8832 0.8551 0.6238; 0.8676 0.8537 0.3753; 0.8850 0.8552 0.1252; 0.9345 0.5894 0.8185; 0.8173 0.5894 0.5671; 0.9356 0.5895 0.3185; 0.8162 0.5891 0.0680; 0.8673 0.3549 0.8737; 0.8836 0.3543 0.6239; 0.8663 0.3552 0.3755; 0.8838 0.3554 0.1247; 0.9347 0.0901 0.8194; 0.8164 0.0892 0.5669; 0.9354 0.0879 0.3197; 0.8169 0.0887 0.0687; 0.6158 0.8940 0.8742; 0.6336 0.8926 0.6248; 0.6167 0.8929 0.3751; 0.6330 0.8937 0.1254; 0.6841 0.6612 0.8180; 0.5672 0.6591 0.5695; 0.6843 0.6615 0.3192; 0.5657 0.6594 0.0702; 0.6156 0.3949 0.8749; 0.6331 0.3938 0.6245; 0.6165 0.3945 0.3760; 0.6328 0.3952 0.1245; 0.6835 0.1616 0.8177; 0.5664 0.1605 0.5695; 0.6849 0.1608 0.3200; 0.5667 0.1601 0.0690; 0.3666 0.8539 0.8746; 0.3833 0.8532 0.6245; 0.3664 0.8543 0.3741; 0.3826 0.8543 0.1251; 0.4353 0.5893 0.8189; 0.3169 0.5894 0.5672; 0.4354 0.5896 0.3192; 0.3166 0.5899 0.0672; 0.3671 0.3546 0.8746; 0.3845 0.3553 0.6245; 0.3667 0.3561 0.3747; 0.3834 0.3554 0.1234; 0.4343 0.0899 0.8177; 0.3160 0.0884 0.5679; 0.4342 0.0880 0.3176; 0.3155 0.0895 0.0691; 0.1166 0.8946 0.8759; 0.1334 0.8940 0.6240; 0.1170 0.8951 0.3751; 0.1336 0.8951 0.1252; 0.1845 0.6607 0.8205; 0.0677 0.6592 0.5679; 0.1847 0.6622 0.3187; 0.0670 0.6610 0.0704; 0.1167 0.3933 0.8744; 0.1322 0.3944 0.6244; 0.1160 0.3948 0.3747; 0.1347 0.3933 0.1240; 0.1843 0.1615 0.8183; 0.0657 0.1590 0.5700; 0.1848 0.1597 0.3181; 0.0666 0.1600 0.0671"}}, "notes_on_the_results": {"doubts": ["The methods disagree widely on the tetragonal phase's mean static permittivity: from 54.7 to 88.9."]}, "run_times": ["one phase's search with PET-MAD, and its r²SCAN+rVV10 relaxations in our DFT code, 3 runs (96 atoms): 60 to 85 s each on 4 vCPUs (AMD EPYC).", "one phase's r²SCAN+rVV10 relaxations in our DFT code as a clamped film, with starts and steps from PET-MAD, 3 runs (96 atoms): 96 to 123 s each on 8 vCPUs (Intel Xeon).", "r²SCAN+rVV10 relaxations and responses to fields and strains, for 3 phases, in our DFT code (96 atoms): 5,769 s on 16 vCPUs (Intel Xeon).", "the phases relaxed again in r²SCAN, in our DFT code, with steps from PET-MAD (96 atoms): 142 s on 8 vCPUs (Intel Xeon).", "r²SCAN relaxations and responses to fields and strains, for 3 phases, in our DFT code (96 atoms): 2,208 s on 16 vCPUs (Intel Xeon).", "the phases relaxed again in PBEsol, in our DFT code, with steps from PET-MAD (96 atoms): 100 s on 8 vCPUs (Intel Xeon).", "PBEsol relaxations and responses to fields and strains, for 3 phases, in our DFT code (96 atoms): 1,837 s on 16 vCPUs (Intel Xeon).", "the phases relaxed again in LDA, in our DFT code, with steps from PET-MAD (96 atoms): 176 s on 8 vCPUs (AMD EPYC).", "LDA relaxations and responses to fields and strains, for 3 phases, in our DFT code (96 atoms): 2,066 s on 16 vCPUs (Intel Xeon).", "HSE06 single points in our DFT code, with a search for lower electronic states (96 atoms): 903 s on 16 vCPUs (AMD EPYC)."]}